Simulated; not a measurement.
{"material": "amorphous SiO₂/largely crystalline HfO₂ with an oxide layer of 75% B and 25% Zr", "family": "dipole layers between amorphous silica and largely crystalline hafnia", "design": {"dopant": "B", "codopant": "Zr", "share": 25}, "added_cations_1e14_per_cm2": {"B": 5.44, "Zr": 1.81}, "method": "Learned potentials made this structure. NEP89 quenched the two films, and PET-MAD relaxed them, and then, with every mass set to 25 u, melted the middle of the stack at 5000 K, held it at 3200 K for 4.5 ps, cooled it to 1400 K in 9 ps and then to 100 K, and relaxed it. r²SCAN at 500 eV (PAW, Γ point, dipole correction) then relaxed it for up to 12 steps, towards 0.12 eV/Å. Atoms tagged 0 stayed where the potentials put them, and those tagged 2 moved as one body. The undoped stacks' and crystalline oxides' values were calculated beforehand in the DFT code, with the same PAW files. A threshold shift is the vacuum step of a blank, which is the same stack with a layer of HfO₂, less this stack's.", "check_against_measurements": "This method missed its check: for six elements, differences between mean shifts were 0.32 V off, where 0.25 was allowed and predicting no change gives 0.44. That supports a large change's direction, and not its size. The other quantities are unchecked. No measured shift was compared for B. No measured shift was compared for Zr.", "limits": "There is no silicon channel, gate metal or fixed charge, and the layer was put at the interface by hand. The potentials have no explicit long-range electrostatics. PET-MAD's energies favour large dipoles more than r²SCAN's do, so it probably exaggerates differences between layers. The slab's free faces can set its gap. The melt's height is fixed by an assumed volume for each oxide, which the added thickness mostly repeats.", "note": "This is one small glass. Its step scatters from glass to glass by 0.6 to 1.2 V, depending on the layer, so only the mean of many is a prediction. A state's shares are as the DFT code divides it among the atoms, and another division would give other shares.", "zero_of_the_shifts": "The blank only adds HfO₂ to HfO₂, which should shift nothing, yet its vacuum step lies 0.26 ± 0.05 V from that of the stack with no layer, for an unknown cause. So the zero of these shifts is unsure by about that much, and those from the blank were mostly more negative than the measured ones. This layer's mean shift is negative from the blank and positive from the stack with no layer, so the calculation doesn't show which way it moves a threshold.", "threshold_shift_of_all_cells_V": {"mean": -0.006, "standard_error": 0.083, "cells": 126, "mean_from_the_stack_with_no_layer": 0.252}, "r2SCAN": {"vacuum_step_hafnia_less_silica_eV": -1.995, "slab_gap_eV": 3.843, "highest_filled_state_shares": {"O": 0.96, "Si": 0.0, "Hf": 0.03, "Zr": 0.01, "B": 0.0}, "lowest_empty_state_shares": {"O": 0.36, "Si": 0.0, "Hf": 0.64, "Zr": 0.0, "B": 0.0}, "threshold_shift_V": 0.629, "largest_force_left_eV_per_angstrom": 0.095, "dopants": {"B": {"effective_coordination_number": 2.97, "oxygen_bond_angstrom": 1.373, "share_of_its_oxygens_on_Si": 0.41, "share_of_its_oxygens_on_Hf": 0.53}, "Zr": {"effective_coordination_number": 4.68, "oxygen_bond_angstrom": 2.053, "share_of_its_oxygens_on_Si": 0.4, "share_of_its_oxygens_on_Hf": 0.7}}, "Si_O_Si_bridges": 41, "oxygens_on_one_Si": 14, "O_O_bonds": 0}, "structure_from_the_learned_potentials": {"cell_angstrom": [10.5, 10.5, 29.0], "elements": "O O O O O Si Si O Si Si Si Si O O O O O O Si O O O Si O Si Si O Si Si O O O O O O Si O O O O Si O O O O Si Si Si O O O Si Si Si O O O O O O O Si O O O Si O O Si Si O O Hf O O O Hf Hf O O O O Hf O O Hf O O Hf O Hf O O O Hf O O O O O Hf Hf O O O O O O O Hf O O O O O O O Hf Hf Hf Hf O O O O O Hf O O Hf Hf O O Hf Hf O O Hf Hf O Hf Hf O O O O O Zr O O O O B O O B B O B B B O O O Zr", "tags": "000111011101001011000011101100111010001100010100101011000010011110001111122112112121112111222211122221122222211211121122211122222212112112111221111111111111111111111", "positions_angstrom": [[0.65, 7.372, 8.75], [7.923, 1.244, 8.979], [8.606, 9.774, 5.966], [1.836, 3.274, 13.388], [2.979, 9.986, 11.031], [8.316, 6.503, 9.902], [7.054, 9.508, 6.408], [5.456, 4.028, 11.941], [7.948, 2.841, 9.334], [3.03, 3.832, 14.329], [3.577, 5.791, 7.341], [3.703, 9.267, 12.31], [9.646, 9.429, 8.273], [1.666, 3.479, 5.414], [8.994, 7.922, 10.198], [0.365, 2.667, 7.512], [2.422, 5.361, 11.413], [3.741, 5.264, 13.845], [6.63, 6.561, 7.144], [2.725, 1.775, 7.035], [2.504, 6.864, 6.742], [7.392, 6.573, 8.588], [1.835, 10.002, 14.571], [1.191, 1.319, 11.627], [5.547, 2.936, 13.134], [6.426, 0.661, 8.716], [5.785, 0.424, 10.156], [10.275, 4.261, 10.415], [10.016, 9.482, 6.705], [9.395, 3.806, 5.641], [9.185, 3.055, 10.374], [9.492, 5.426, 9.618], [5.303, 9.432, 12.176], [0.58, 0.2, 6.522], [0.84, 8.818, 14.168], [1.262, 1.297, 7.525], [8.175, 3.65, 7.954], [7.003, 2.709, 5.715], [6.471, 3.303, 9.915], [4.061, 3.619, 10.083], [0.353, 3.848, 6.365], [1.536, 0.612, 8.954], [5.041, 6.431, 7.432], [1.248, 0.97, 14.327], [3.737, 4.37, 6.595], [3.003, 6.721, 13.679], [5.783, 1.675, 6.024], [3.136, 2.977, 6.03], [6.984, 3.063, 13.893], [4.432, 2.27, 5.297], [3.214, 9.945, 13.695], [7.929, 3.869, 6.367], [2.687, 4.514, 10.049], [1.573, 0.152, 10.538], [6.676, 9.743, 7.981], [6.801, 7.912, 6.239], [5.627, 1.62, 7.658], [6.175, 0.134, 5.582], [3.506, 7.356, 15.117], [0.434, 5.36, 6.982], [0.163, 8.031, 6.289], [10.26, 8.546, 9.464], [0.518, 9.423, 10.578], [4.368, 2.936, 14.244], [7.511, 0.425, 12.408], [0.928, 6.899, 7.195], [2.892, 5.455, 8.772], [7.207, 5.324, 6.257], [6.05, 0.304, 11.755], [0.882, 1.954, 13.114], [1.234, 3.776, 9.842], [3.425, 7.679, 12.456], [7.576, 4.013, 15.79], [1.485, 10.484, 21.69], [10.229, 8.09, 23.7], [8.139, 3.788, 17.714], [9.457, 8.178, 14.577], [3.232, 1.401, 22.174], [3.714, 6.808, 19.964], [10.047, 3.731, 19.814], [6.734, 0.031, 23.645], [10.294, 0.998, 20.006], [10.23, 6.65, 22.177], [5.466, 6.029, 17.947], [5.3, 8.862, 17.602], [8.361, 4.798, 19.502], [4.981, 7.764, 21.887], [6.276, 5.642, 15.36], [1.48, 10.475, 19.687], [5.137, 1.065, 18.179], [4.982, 9.237, 23.275], [8.492, 5.236, 21.691], [3.231, 0.032, 23.646], [8.478, 7.762, 21.889], [4.934, 5.009, 19.619], [3.206, 0.967, 20.11], [8.497, 8.81, 18.084], [6.728, 8.09, 23.703], [4.981, 2.515, 21.883], [6.733, 5.28, 23.646], [4.982, 3.987, 23.274], [1.092, 4.831, 19.484], [6.618, 6.686, 13.34], [10.234, 5.281, 23.65], [3.232, 5.282, 23.648], [3.232, 8.092, 23.701], [8.492, 10.484, 21.691], [1.484, 5.234, 21.691], [10.234, 0.03, 23.648], [10.074, 7.393, 18.33], [9.944, 6.284, 20.054], [8.482, 2.513, 21.888], [6.639, 9.205, 19.815], [0.063, 9.063, 19.417], [0.252, 5.266, 17.584], [1.481, 7.762, 21.89], [9.356, 4.941, 15.562], [3.529, 8.587, 16.777], [3.23, 6.652, 22.176], [6.729, 6.651, 22.177], [1.482, 9.237, 23.276], [2.242, 9.919, 16.138], [7.574, 7.621, 15.367], [7.58, 1.232, 19.419], [4.986, 10.488, 21.69], [10.233, 2.84, 23.698], [8.482, 9.236, 23.276], [6.73, 2.841, 23.699], [1.484, 2.513, 21.886], [1.484, 3.986, 23.275], [8.636, 10.134, 19.639], [3.234, 2.84, 23.7], [5.614, 3.672, 16.768], [6.784, 7.649, 18.442], [6.731, 1.403, 22.175], [8.324, 6.331, 18.12], [3.152, 6.785, 17.559], [8.485, 3.986, 23.275], [4.78, 10.162, 19.388], [6.46, 3.701, 19.599], [6.692, 2.286, 17.978], [10.233, 1.399, 22.174], [4.983, 5.237, 21.689], [2.972, 9.33, 18.694], [0.105, 4.892, 11.893], [5.234, 1.535, 12.402], [10.274, 7.072, 16.223], [4.458, 5.256, 16.317], [2.777, 4.175, 15.882], [8.939, 10.044, 14.79], [7.472, 6.204, 11.243], [3.072, 4.313, 19.26], [5.339, 3.652, 10.63], [6.709, 6.382, 20.101], [9.813, 2.238, 13.336], [1.301, 5.468, 12.227], [2.84, 6.898, 18.917], [1.522, 6.899, 19.173], [7.677, 6.786, 12.476], [10.144, 5.654, 16.402], [6.836, 6.745, 14.691], [1.447, 6.214, 13.379], [7.657, 1.934, 16.057], [8.844, 7.35, 12.896], [8.289, 1.225, 14.095]]}, "structure_after_r2SCAN": {"cell_angstrom": [10.5, 10.5, 29.0], "elements": "O O O O O Si Si O Si Si Si Si O O O O O O Si O O O Si O Si Si O Si Si O O O O O O Si O O O O Si O O O O Si Si Si O O O Si Si Si O O O O O O O Si O O O Si O O Si Si O O Hf O O O Hf Hf O O O O Hf O O Hf O O Hf O Hf O O O Hf O O O O O Hf Hf O O O O O O O Hf O O O O O O O Hf Hf Hf Hf O O O O O Hf O O Hf Hf O O Hf Hf O O Hf Hf O Hf Hf O O O O O Zr O O O O B O O B B O B B B O O O Zr", "tags": "000111011101001011000011101100111010001100010100101011000010011110001111122112112121112111222211122221122222211211121122211122222212112112111221111111111111111111111", "positions_angstrom": [[0.65, 7.372, 8.75], [7.923, 1.244, 8.979], [8.606, 9.774, 5.966], [1.703, 3.108, 13.348], [2.936, 9.838, 10.978], [8.319, 6.451, 9.884], [7.054, 9.508, 6.408], [5.386, 3.797, 11.938], [7.921, 2.835, 9.32], [2.921, 3.601, 14.268], [3.577, 5.791, 7.341], [3.645, 9.077, 12.24], [9.646, 9.429, 8.273], [1.666, 3.479, 5.414], [8.973, 7.875, 10.204], [0.365, 2.667, 7.512], [2.38, 5.255, 11.404], [3.65, 5.034, 13.818], [6.63, 6.561, 7.144], [2.725, 1.775, 7.035], [2.504, 6.864, 6.742], [7.392, 6.573, 8.588], [1.803, 9.802, 14.545], [1.173, 1.213, 11.61], [5.464, 2.69, 13.105], [6.426, 0.661, 8.716], [5.746, 0.373, 10.124], [10.257, 4.213, 10.369], [10.016, 9.482, 6.705], [9.395, 3.806, 5.641], [9.149, 3.036, 10.364], [9.515, 5.405, 9.577], [5.244, 9.208, 12.056], [0.58, 0.2, 6.522], [0.788, 8.614, 14.203], [1.262, 1.297, 7.525], [8.175, 3.65, 7.954], [7.003, 2.709, 5.715], [6.435, 3.267, 9.879], [4.025, 3.561, 10.036], [0.353, 3.848, 6.365], [1.536, 0.612, 8.954], [5.041, 6.431, 7.432], [1.216, 0.775, 14.303], [3.737, 4.37, 6.595], [2.963, 6.516, 13.632], [5.783, 1.675, 6.024], [3.136, 2.977, 6.03], [6.895, 2.804, 13.867], [4.432, 2.27, 5.297], [3.156, 9.74, 13.631], [7.929, 3.869, 6.367], [2.663, 4.464, 10.009], [1.556, 0.076, 10.507], [6.676, 9.743, 7.981], [6.801, 7.912, 6.239], [5.627, 1.62, 7.658], [6.175, 0.134, 5.582], [3.463, 7.122, 15.073], [0.434, 5.36, 6.982], [0.163, 8.031, 6.289], [10.224, 8.517, 9.457], [0.469, 9.388, 10.575], [4.254, 2.702, 14.178], [7.457, 0.159, 12.35], [0.928, 6.899, 7.195], [2.892, 5.455, 8.772], [7.207, 5.324, 6.257], [5.995, 0.093, 11.699], [0.792, 1.758, 13.103], [1.212, 3.736, 9.785], [3.385, 7.486, 12.419], [7.419, 3.686, 15.755], [1.276, 9.959, 21.645], [10.021, 7.564, 23.655], [7.979, 3.325, 17.652], [9.418, 7.897, 14.58], [3.024, 0.876, 22.128], [3.518, 6.316, 19.907], [9.866, 3.253, 19.741], [6.525, -0.494, 23.6], [10.091, 0.524, 19.992], [10.022, 6.124, 22.131], [5.282, 5.603, 17.943], [5.147, 8.438, 17.588], [8.168, 4.306, 19.44], [4.772, 7.239, 21.841], [6.18, 5.373, 15.36], [1.286, 10.036, 19.63], [4.925, 0.638, 18.136], [4.773, 8.712, 23.23], [8.284, 4.71, 21.646], [3.023, -0.493, 23.601], [8.27, 7.236, 21.844], [4.738, 4.525, 19.57], [3.018, 0.498, 20.078], [8.311, 8.329, 18.062], [6.519, 7.565, 23.658], [4.773, 1.99, 21.838], [6.524, 4.755, 23.6], [4.773, 3.462, 23.228], [0.904, 4.363, 19.423], [6.597, 6.371, 13.32], [10.026, 4.756, 23.605], [3.023, 4.757, 23.603], [3.024, 7.566, 23.656], [8.284, 9.959, 21.646], [1.275, 4.709, 21.646], [10.025, -0.496, 23.603], [9.892, 6.928, 18.297], [9.76, 5.79, 20.01], [8.274, 1.988, 21.843], [6.457, 8.741, 19.808], [-0.097, 8.62, 19.324], [0.063, 4.821, 17.522], [1.272, 7.237, 21.844], [9.203, 4.586, 15.486], [3.377, 8.248, 16.769], [3.022, 6.127, 22.13], [6.521, 6.126, 22.131], [1.274, 8.712, 23.23], [2.238, 9.704, 16.105], [7.543, 7.309, 15.345], [7.425, 0.747, 19.229], [4.778, 9.963, 21.645], [10.025, 2.315, 23.652], [8.274, 8.711, 23.23], [6.522, 2.316, 23.654], [1.276, 1.987, 21.841], [1.276, 3.461, 23.23], [8.45, 9.674, 19.585], [3.026, 2.315, 23.655], [5.456, 3.327, 16.693], [6.602, 7.192, 18.437], [6.522, 0.878, 22.13], [8.133, 5.862, 18.071], [2.99, 6.4, 17.487], [8.277, 3.461, 23.23], [4.607, 9.729, 19.352], [6.264, 3.213, 19.512], [6.485, 1.845, 17.845], [10.025, 0.874, 22.128], [4.774, 4.712, 21.644], [2.797, 8.877, 18.686], [0.057, 4.791, 11.866], [5.167, 1.272, 12.417], [10.173, 6.684, 16.199], [4.332, 4.958, 16.262], [2.658, 3.898, 15.828], [8.859, 9.751, 14.784], [7.453, 6.071, 11.188], [2.884, 3.834, 19.212], [5.292, 3.548, 10.598], [6.52, 5.882, 20.07], [9.716, 1.971, 13.33], [1.249, 5.349, 12.204], [2.661, 6.44, 18.845], [1.342, 6.427, 19.096], [7.647, 6.562, 12.457], [10.005, 5.259, 16.339], [6.792, 6.442, 14.672], [1.391, 6.063, 13.374], [7.456, 1.552, 15.971], [8.806, 7.131, 12.888], [8.198, 0.915, 14.062]]}, "run_times": ["melt and quench of 2 cells with the learned potential PET-MAD, 64 runs (165 atoms): 2,003 to 8,393 s each on 4 vCPUs (AMD EPYC, Intel Xeon).", "r²SCAN relaxation, 128 runs (165 atoms): 113 to 844 s each on 16 vCPUs (AMD EPYC, Intel Xeon).", "HSE06 single point, 4 runs (165 atoms): 447 to 680 s each on 16 vCPUs (AMD EPYC, Intel Xeon)."]}